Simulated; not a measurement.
{"formula": "La4CeP5", "space_group": "I4/m", "property": "band gap", "method": {"name": "HSE06, without phonons or spin–orbit coupling", "program": "dft", "known_error": "We have no test on such magnets, and in our tests on 44 magnetic insulators of 3d metals HSE06 missed the measured gap by 0.7 eV on average."}, "notes": ["Whether the gap is direct is judged in the zone of the magnetic cell, which is twice as large as the crystal's primitive cell and folds its bands.", "The remaining notes are on the crystal's structure and ground state.", "r²SCAN leaves the 4f electron of trivalent Ce at the Fermi level, which can make an insulator a metal. A partly filled 4f shell has several states in r²SCAN, and a calculation can end in one that is up to 0.1 eV per atom above the lowest.", "r²SCAN+rVV10 can give a metal moments that are too large, or that the real one lacks, and can choose the wrong order."], "caution": "The crystal's structure or ground state is in some doubt; see the notes after the results.", "structure": {"cell": {"a": 9.512, "c": 6.019}, "sites": [["La", "8h", 0.2002, 0.4005, 0], ["Ce", "2a", 0, 0, 0], ["P", "2b", 0, 0, 0.5], ["P", "8h", 0.098, 0.7045, 0]], "relaxed_in": "r²SCAN+rVV10", "starting_structure": "a calculated one from the Alexandria database"}, "values": {"band_gap_eV": 0.1, "gap_type": "indirect", "least_direct_gap_eV": 0.46, "sizes_of_the_largest_moments_within_atomic_spheres_μB": {"Ce": 0.99}}, "ground_state": {"method": "r²SCAN+rVV10", "program": "dft", "energy_above_hull_meV_per_atom": 1, "band_gap_eV": 0.0, "magnetic_order": "antiferromagnetic", "kind_of_order_is_decided_in_this_method": false}, "notes_on_the_results": {"notes": ["The remaining notes are on the crystal's structure and ground state.", "The magnetic order is undecided, since the lowest states are too close to rank with confidence."]}, "run_times": {"this_property": ["HSE06 single point with band energies, 3 runs (20 atoms, 24 k-points, spin-polarised): from 20 min (bands at 12 k-points) to 38 min (bands at 7 k-points) on 32 vCPUs, summing to 88 min.", "PBEsol+U single point, with its SCF unconverged (20 atoms, 6 k-points, spin-polarised): 11 min on 4 vCPUs (Intel Xeon).", "PBEsol+U single point (20 atoms, 6 k-points, spin-polarised): 4.2 min on 16 vCPUs (Intel Xeon).", "PBEsol+U single point (20 atoms, 6 k-points, spin-polarised): 16 s on 4 vCPUs (Intel Xeon).", "PBEsol+U search for the lowest filling of the orbitals (20 atoms, 6 k-points, spin-polarised, light settings): 3.8 min on 4 vCPUs (Intel Xeon).", "Together these used 49 vCPU-hours."]}}